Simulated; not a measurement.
{"formula": "SrAl2S4", "space_group": "Fddd", "property": "surface energy and band edges", "of": {"face": "(0 1 0)", "terminations": ["S, with 2 Sr at 0.60 Å beneath it as cut", "S, with Al at 0.45 Å beneath it as cut"]}, "method": {"name": "r²SCAN on a slab, with HSE06 for the band edges that are marked so", "program": "dft", "known_error": "In our tests on ten faces, ionisation energies were on average 0.4 eV off in HSE06 and 0.8 in r²SCAN, and up to 1.1 and 1.7 too low (MgO), and seven faces' affinities 0.3 and 0.4 eV off on average, and up to 0.9 and 1.2; the surface energy is untested."}, "notes": ["The band edges are the crystal's own, and leave out the face's states in the gap, which either side may hold.", "The cut breaks 9.4 Sr–S (3.11 to 3.15 Å) and 3.1 Al–S (2.24 to 2.27 Å) bonds per nm², for the two new faces together.", "The slab's two sides differ, so its energy and stress are their means, and any pair of numbers is in the order of the terminations.", "The slab is bare and stoichiometric. A learned potential (PET-OMat) chose its cut and starting positions, from which r²SCAN relaxed it, with its middle held. A reconstruction may have been missed.", "The remaining notes are on the crystal's structure and ground state.", "The gap in r²SCAN is typically 20 to 30% too narrow, by our tests."], "structure": {"origin_choice": 2, "cell": {"a": 12.174, "b": 20.55, "c": 21.04}, "sites": [["Sr", "8a", 0.125, 0.125, 0.125], ["Sr", "8b", 0.125, 0.125, 0.625], ["Sr", "16g", 0.125, 0.125, 0.3736], ["Al", "32h", 0.084, 0.303, 0.2499], ["Al", "32h", 0.1219, 0.2627, 0.7504], ["S", "32h", 0.0007, 0, 0.9189], ["S", "32h", 0.0009, 0.2503, 0.6693], ["S", "32h", 0.0097, 0.3459, 0.4992], ["S", "32h", 0.014, 0.0747, 0.7507]], "relaxed_in": "r²SCAN", "starting_structure": "a calculated one from the Materials Project", "slab": {"atoms": 112, "thickness_A": 20.5, "surface_cell": {"a": 12.17, "b": 12.15, "gamma": 120.1}}}, "values": {"mean_surface_energy_J_per_m2": 0.68, "ionisation_energy_eV": [5.53, 7.31], "electron_affinity_eV": [1.37, 3.15], "ionisation_energy_hse06_eV": [5.94, 7.7], "electron_affinity_hse06_eV": [1.13, 2.89], "filled_surface_states_above_valence_top_eV": 0.61, "empty_surface_states_below_conduction_bottom_eV": 0.23, "mean_tensile_surface_stress_averaged_over_directions_N_per_m": 0.1, "outer_atoms_move_out_from_slab_middle_A": [{"S": 0.06}, {"S": 0.15}]}, "ground_state": {"method": "r²SCAN", "program": "dft", "energy_above_hull_meV_per_atom": 0, "magnetic_order": "none"}, "notes_on_the_results": {"notes": ["Another cut of this face gives 0.77 J/m², as the mean of its two sides."]}, "run_times": {"this_property": ["The learned potential PET-OMat, first guess at the structure, which DFT may not use (56 atoms): 10 s on 4 vCPUs (AMD EPYC).", "The learned potential PET-OMat, screening and relaxations of candidate slabs, 4 runs: from 49 s (at most 128 atoms, 1 face) to 7.5 min (at most 200 atoms, 5 faces) on 16 vCPUs, summing to 17 min.", "r²SCAN single point, 21 runs: from 12 s (56 atoms, 12 k-points) to 2.2 min (168 atoms, 4 k-points, cell with vacuum) on 16 vCPUs (AMD EPYC), summing to 13 min.", "r²SCAN single point, 2 runs (56 atoms, 1 k-point, cell with vacuum): 26 s each on 4 vCPUs (AMD EPYC).", "r²SCAN relaxation in a fixed cell, 10 runs (4 k-points, cell with vacuum): from 30 s (56 atoms, 6 steps) to 2.9 min (168 atoms, 5 steps) on 16 vCPUs (AMD EPYC), summing to 12 min.", "r²SCAN single point with band energies, 6 runs: from 13 s (56 atoms, 9 k-points, bands at 1 k-point) to 6.4 min (168 atoms, 4 k-points, bands at 12 k-points, cell with vacuum) on 16 vCPUs (AMD EPYC), summing to 18 min.", "r²SCAN single point with band energies (56 atoms, 4 k-points, bands at 1 k-point): 22 s on 4 vCPUs (AMD EPYC).", "HSE06 single point with band energies (56 atoms, 4 k-points, bands at 1 k-point): 30 s on 32 vCPUs (AMD EPYC).", "HSE06 single point, 5 runs (cell with vacuum): from 37 s (56 atoms, 1 k-point) to 1.9 min (56 atoms, 4 k-points) on 16 vCPUs (AMD EPYC), summing to 6.3 min.", "Together these used 18 vCPU-hours.", "These runs were for 5 cuts of its faces together."]}}